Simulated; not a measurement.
{"formula": "NaEuAsS4", "space_group": "Ama2", "property": "surface energy and band edges", "of": {"face": "(0 1 1)", "terminations": ["half a plane of Na, with 2 S at 1.09 Å beneath it as cut", "half a plane of Na, with As at 0.31 Å beneath it as cut"]}, "method": {"name": "r²SCAN on a slab", "program": "dft"}, "notes": ["The cut leaves half of one plane on each side, and a face that ends in a whole plane can have very different values.", "The cut breaks 7.5 Na–S (2.71 to 3.49 Å), 3.3 Eu–S (3.24 Å) and 1.7 As–S (2.20 Å) bonds per nm², for the two new faces together.", "The slab's two sides differ, so its energy and stress are their means, and any pair of numbers is in the order of the terminations.", "The slab is bare and stoichiometric. A learned potential (PET-OMat) chose its cut.", "The remaining notes are on the crystal's structure and ground state.", "r²SCAN can make the volume of a compound of divalent Eu 5% too small.", "r²SCAN puts europium's filled 4f states too high, so the real gap may be much wider than r²SCAN's.", "r²SCAN can choose the wrong magnetic order, or give one to a crystal that really has none."], "caution": "Some of these results are doubtful; see the notes after them.", "values": {"mean_surface_energy_J_per_m2": null, "ionisation_energy_eV": null, "electron_affinity_eV": null}, "structure": {"cell": {"a": 9.979, "b": 9.964, "c": 6.784}, "sites": [["Na", "4b", 0.25, 0.1871, 0], ["Eu", "4a", 0, 0, 0.449], ["As", "4b", 0.25, 0.2836, 0.4741], ["S", "4b", 0.25, 0.0892, 0.6277], ["S", "4b", 0.25, 0.4353, 0.7102], ["S", "8c", 0.0688, 0.2847, 0.2927]], "relaxed_in": "r²SCAN", "starting_structure": "a measured one from the Crystallography Open Database", "slab": {"atoms": 84, "thickness_A": 16.8, "surface_cell": {"a": 9.98, "b": 12.05, "gamma": 90.0}}}, "ground_state": {"method": "r²SCAN", "program": "dft", "energy_above_hull_meV_per_atom": 14, "magnetic_order": "antiferromagnetic"}, "notes_on_the_results": {"notes": ["As cut, the slab seems to have an electric field inside, from a polar cut or from charge that passes between its sides, and it wasn't relaxed. Another termination of this face needn't have one. Such a field tilts a slab's levels, and makes its energy depend on its thickness. So its figures are unreliable, and none is given as a value."], "on_the_method": {"known_error": "None applies, since it gives no value."}}, "run_times": {"this_property": ["The learned potential PET-OMat, first guess at the structure, which DFT may not use (28 atoms): 11 s on 4 vCPUs (AMD EPYC).", "The learned potential PET-OMat, screening and relaxations of candidate slabs, 5 runs: from 52 s (at most 96 atoms, 1 face) to 4.4 min (at most 200 atoms, 4 faces) on 16 vCPUs, summing to 13 min.", "r²SCAN relaxation in a fixed cell, 7 runs (spin-polarised, cell with vacuum): from 1.8 min (56 atoms, 6 k-points, 5 steps) to 11 min (84 atoms, 12 k-points, 4 steps) on 16 vCPUs (AMD EPYC), summing to 41 min.", "r²SCAN relaxation in a fixed cell (140 atoms, 12 k-points, spin-polarised, cell with vacuum, 8 steps): 22 min on 32 vCPUs (AMD EPYC).", "r²SCAN single point, 16 runs (spin-polarised): from 24 s (28 atoms, 54 k-points) to 11 min (84 atoms, 24 k-points, cell with vacuum) on 16 vCPUs (AMD EPYC), summing to 60 min.", "r²SCAN single point (140 atoms, 24 k-points, spin-polarised, cell with vacuum): 20 min on 32 vCPUs (Intel Xeon).", "r²SCAN single point with band energies, 4 runs (spin-polarised): from 20 s (28 atoms, 3×3×3 k-mesh, bands at 1 k-point) to 12 min (84 atoms, 30 k-points, bands at 12 k-points, cell with vacuum) on 16 vCPUs (AMD EPYC), summing to 19 min.", "r²SCAN single point with band energies (140 atoms, 24 k-points, bands at 11 k-points, spin-polarised, cell with vacuum): 26 min on 32 vCPUs (Intel Xeon).", "HSE06 single point with band energies (28 atoms, 3×3×3 k-mesh, bands at 1 k-point, spin-polarised): 47 s on 32 vCPUs (AMD EPYC).", "HSE06 single point, 2 runs (56 atoms, 6 k-points, spin-polarised, cell with vacuum): 15 to 16 min each on 16 vCPUs.", "HSE06 single point (84 atoms, 3 k-points, spin-polarised, cell with vacuum): 16 min on 32 vCPUs (Intel Xeon).", "Together these used 88 vCPU-hours.", "These runs were for 4 cuts of its faces together."]}}